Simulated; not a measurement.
{"formula": "LuYN2", "space_group": "R-3m", "property": "spin–orbit splittings at the band edges", "method": {"name": "r²SCAN with spin–orbit coupling", "program": "dft", "known_error": "In our tests on 11 semiconductors with no atom heavier than tellurium, r²SCAN's split-off energies were typically 5% under the measured ones (in Carrier and Wei, arXiv:cond-mat/0403409), while its gaps are usually too narrow, and its spin splittings have had only one test against measurement (Sakano et al., arXiv:1205.3005)."}, "notes": ["The bands, and so the gap, were made self-consistent with spin–orbit coupling, with no atom moved.", "The crystal has an inversion, which with time reversal keeps every level twofold, so no band's spins are split.", "Coordinates of k are in the reciprocal axes of the conventional cell."], "caution": "The crystal's structure or ground state is in some doubt; see the notes after the results.", "structure": {"cell": {"a": 3.405, "c": 16.688}, "sites": [["Lu", "3a", 0, 0, 0], ["Y", "3b", 0, 0, 0.5], ["N", "6c", 0, 0, 0.2521]], "relaxed_in": "r²SCAN", "starting_structure": "a calculated one from the Alexandria database"}, "values": {"r²SCAN_gap_without_the_coupling_eV": 0.39, "r²SCAN_gap_with_the_coupling_eV": 0.36, "valence_top_at": "Γ", "conduction_bottom_at": "zone-boundary point k = (0, 0.5, 1)", "valence_spin_splitting_meV": 0, "valence_spin_splitting_coefficient_α_eV_Å": 0, "conduction_spin_splitting_meV": 0, "conduction_spin_splitting_coefficient_α_eV_Å": 0}, "ground_state": {"method": "r²SCAN", "program": "dft", "energy_above_hull_meV_per_atom": 8, "magnetic_order": "none"}, "notes_on_the_results": {"notes": ["Without the coupling, the valence edge at Γ has three levels within 1.0 meV. With it, the second pair of levels there lies under 1 meV lower than the first, and the third 24 meV lower. The closest fit to one threefold level has a split-off energy of 24 meV. That doesn't count as a value, since unrelated levels can fit so small an energy by chance.", "Without the coupling, the conduction edge isn't a threefold level that lies clear of the other bands, so it gets no split-off energy.", "The remaining notes are on the crystal's structure and ground state.", "In r²SCAN, a gap as narrow as this crystal's is often half the real one, or less."]}, "run_times": {"this_property": ["r²SCAN+SOC single point with band energies (4 atoms, 256 k-points, with a search for the band edges over many further k-points): 11 s on 4 vCPUs (Intel Xeon)."]}}